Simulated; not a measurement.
{"formula": "MnPdPtAl", "space_group": "F-43m", "property": "relaxed structure and formation energy", "method": {"name": "r²SCAN", "program": "our DFT code", "known_error": "On magnetic metals in our tests, it missed measured formation enthalpies by 0.08 eV per atom and volumes by 2% on average. Its competing phases and elements may have used any of our builds. Put on one zero, their energies agreed within 0.13 meV per atom in nine of ten, but about one magnetic run in fifty ended in another state."}, "notes": ["A learned potential took the relaxation's first steps, and DFT finished it. No distortion of lower symmetry was looked for, except any that an order of spins or orbitals brings, so the crystal may be unstable against one.", "The values with spin–orbit coupling rest on a further run, with no atom moved and the spins started along c. All the others leave it out. In our tests on six compounds, our DFT code and VASP differed by 0.01 eV per atom on average in the coupling's effect on the formation energy.", "The hull is built from a list of measured and predicted phases of these elements, in the same method. Most of those were relaxed by a learned potential and then loosely by DFT, which in a few left the potential's cell as it was.", "In our tests the cohesive energies of 22 transition metals missed by 0.4 eV per atom on average, and a compound carries its elements' errors in proportion.", "The states at the Fermi level are averaged over about 0.1 eV.", "Our list of phases has no other structure of this formula, so none was compared.", "r²SCAN can give a metal moments that are too large, or that the real one lacks, and can choose the wrong order."], "caution": "Some of these results are doubtful; see the notes after them.", "structure": {"cell": {"a": 6.159}, "sites": [["Mn", "4a", 0, 0, 0], ["Pd", "4c", 0.25, 0.25, 0.25], ["Pt", "4d", 0.75, 0.75, 0.75], ["Al", "4b", 0.5, 0.5, 0.5]], "relaxed_in": "r²SCAN", "before_relaxation": {"source": "a calculated one from the Alexandria database", "space_group": "F-43m", "cell": {"a": 6.181}, "sites": [["Mn", "4a", 0, 0, 0], ["Pd", "4c", 0.25, 0.25, 0.25], ["Pt", "4d", 0.75, 0.75, 0.75], ["Al", "4b", 0.5, 0.5, 0.5]]}}, "values": {"formation_energy_eV_per_atom": -0.823, "energy_above_hull_meV_per_atom": 25, "cohesive_energy_eV_per_atom": 4.97, "band_gap_eV": 0.0, "states_at_fermi_level_per_eV_per_atom": 0.34, "unenhanced_sommerfeld_coefficient_mJ_per_K2_per_mol_of_atoms": 0.79, "density_g_per_cm3": 10.9, "volume_Å3_per_atom": 14.6, "magnetic_order": "antiferromagnetic", "kind_of_order_is_decided_in_this_method": false, "net_moment_μB_per_formula_unit": 0.0, "formation_energy_with_spin_orbit_eV_per_atom": -0.808, "band_gap_with_spin_orbit_eV": 0.0, "states_at_fermi_level_with_spin_orbit_per_eV_per_atom": 0.35, "dimensions_of_bonding": 3, "is_polar": false, "nearest_neighbours_Å": {"Mn–Pd": 2.67, "Mn–Pt": 2.67, "Pd–Al": 2.67}, "neighbours": {"Mn": "4 Pd at 2.67 Å, 4 Pt at 2.67 Å and 6 Al at 3.08 Å", "Pd": "4 Mn at 2.67 Å, 4 Al at 2.67 Å and 6 Pt at 3.08 Å", "Pt": "4 Mn at 2.67 Å, 4 Al at 2.67 Å and 6 Pd at 3.08 Å", "Al": "4 Pd at 2.67 Å, 4 Pt at 2.67 Å and 6 Mn at 3.08 Å"}, "lowest_mixture_of_other_formulas": [{"formula": "PdPtAl2", "space_group": "P2_1", "share_of_atoms": 0.5, "formation_energy_eV_per_atom": -1.034, "structure_is_from": "OQMD"}, {"formula": "Mn2PdPt", "space_group": "I4/mmm", "share_of_atoms": 0.5, "formation_energy_eV_per_atom": -0.663, "structure_is_from": "the Materials Project"}], "energy_above_that_mixture_meV_per_atom": 25}, "notes_on_the_results": {"notes": ["The formation energy is relative to antiferromagnetic δ-Mn (lower in r²SCAN than its usual form), fcc Pd (ferromagnetic in r²SCAN, unlike the real metal; the moments lower that metal by about 10 meV per Pd atom), fcc Pt and fcc Al.", "The magnetic order is undecided, since the lowest states are too close to rank with confidence.", "In its magnetic order, a distortion strains the crystal by up to 2.3%, which is averaged out in the structure that is given."]}, "run_times": {"relaxation_and_ground_state": ["The learned potential PET-OMat, first guess at the structure, which DFT may not use (4 atoms): 10 s on 4 vCPUs (AMD EPYC).", "Our DFT code, r²SCAN single point, 6 runs (spin-polarised): from 8 s (4 atoms, 6×6×6 k-mesh) to 25 s (16 atoms, 128 k-points, light settings) on 4 vCPUs (AMD EPYC), summing to 90 s.", "Our DFT code, r²SCAN single point, 3 runs (spin-polarised): from 14 s (16 atoms, 128 k-points, light settings) to 45 s (16 atoms, 1,024 k-points) on 16 vCPUs (AMD EPYC), summing to 78 s.", "Our DFT code, r²SCAN relaxation (4 atoms, 9×9×9 k-mesh, spin-polarised, 4 steps): 14 s on 4 vCPUs (AMD EPYC).", "Our DFT code, r²SCAN relaxation, 4 runs (spin-polarised): from 10 s (8 atoms, 392 k-points, 4 steps) to 85 s (16 atoms, 1,024 k-points, 6 steps) on 16 vCPUs (AMD EPYC), summing to 2.0 min.", "Our DFT code, r²SCAN single point with band energies (16 atoms, 1,024 k-points, bands at 100 k-points, spin-polarised): 69 s on 16 vCPUs (AMD EPYC).", "Our DFT code, r²SCAN single point with density of states (16 atoms, 75 k-points, 600-point k-mesh for the density of states, spin-polarised): 20 s on 16 vCPUs (AMD EPYC).", "Our DFT code, r²SCAN+SOC single point with density of states (16 atoms, 75 k-points, 600-point k-mesh for the density of states): 40 s on 16 vCPUs (AMD EPYC).", "Together these used 95 vCPU-minutes."]}}